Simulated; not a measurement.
{"formula": "EuNi5As3", "space_group": "Cmcm", "property": "surface energy and work function", "of": {"face": "(0 0 1)", "terminations": ["Ni, with Ni at 0.91 Å and As at 1.19 Å beneath it as cut", "EuAs, with Ni at 1.24 Å beneath it as cut"]}, "method": {"name": "r²SCAN on a slab", "program": "dft", "known_error": "In our r²SCAN tests on four faces of Fe and Ni, work functions were 0.25 to 1.0 eV too low, and Fe's mean surface energy matched measurement; other magnets' are untested."}, "notes": ["The slab was started in the crystal's magnetic order, and no other was tried at the face.", "The surface stress is rough: in our test on one face of a metal, it went from 0.8 to 1.9 N/m with the mesh and the thickness.", "The moments are sizes, for each element's outermost atoms, however deep those lie. Each is within a sphere whose radius is about 0.4 of its atom's shortest bond, so a change in that bond at the face changes the value by that alone.", "The cut breaks 17.8 Eu–Ni (3.33 to 3.40 Å), 13.4 Ni–As (2.35 to 2.37 Å), 8.9 Eu–As (3.10 Å) and 4.5 Ni–Ni (2.48 Å) bonds per nm², for the two new faces together.", "The slab's two sides differ, so its energy and stress are their means, and any pair of numbers is in the order of the terminations.", "The slab is bare and stoichiometric. A learned potential (PET-OMat) chose its cut and starting positions, from which r²SCAN relaxed it, with its middle held. A reconstruction may have been missed, and no other thickness was tried.", "The remaining notes are on the crystal's structure and ground state.", "r²SCAN puts Eu's filled 4f levels too high, which narrows the gap of a compound of divalent Eu or closes it, and its volume can be 5% too small.", "r²SCAN can choose the wrong magnetic order in a metal."], "caution": "The crystal's structure or ground state is in some doubt; see the notes after the results.", "structure": {"cell": {"a": 3.712, "b": 12.093, "c": 11.755}, "sites": [["Eu", "4c", 0, 0.1638, 0.25], ["Ni", "4a", 0, 0, 0], ["Ni", "8f", 0, 0.1933, 0.5668], ["Ni", "8f", 0, 0.4513, 0.1444], ["As", "4c", 0, 0.8853, 0.25], ["As", "8f", 0, 0.3789, 0.543]], "relaxed_in": "r²SCAN", "starting_structure": "a calculated one from the Materials Project", "slab": {"atoms": 36, "thickness_A": 11.8, "surface_cell": {"a": 3.71, "b": 12.09, "gamma": 90.0}}}, "values": {"mean_surface_energy_J_per_m2": 1.43, "work_function_eV": [4.21, 3.08], "mean_tensile_surface_stress_averaged_over_directions_N_per_m": 0.3, "outer_atoms_move_out_from_slab_middle_A": [{"Ni": -0.25}, {"Eu": -0.2, "As": -0.02}], "moment_within_spheres_of_topmost_atoms_μB": [{"Eu": 6.74}, {"Eu": 6.82}], "their_moment_within_spheres_in_the_crystal_μB": [{"Eu": 6.76}, {"Eu": 6.76}]}, "ground_state": {"method": "r²SCAN", "program": "dft", "energy_above_hull_meV_per_atom": 0, "magnetic_order": "antiferromagnetic", "kind_of_order_is_decided_in_this_method": false}, "notes_on_the_results": {"notes": ["Another cut of this face gives 1.46 J/m², as the mean of its two sides.", "The remaining notes are on the crystal's structure and ground state.", "The magnetic order is undecided, since the lowest states are too close to rank with confidence."]}, "run_times": {"this_property": ["The learned potential PET-OMat, first guess at the structure, which DFT may not use (36 atoms): 10 s on 4 vCPUs (AMD EPYC).", "The learned potential PET-OMat, screening and relaxations of candidate slabs, 3 runs (at most 96 atoms): from 53 s (1 face) to 3.5 min (4 faces) on 16 vCPUs (AMD EPYC), summing to 5.3 min.", "r²SCAN relaxation in a fixed cell, 6 runs (spin-polarised, cell with vacuum): from 2.3 min (36 atoms, 30 k-points, 4 steps) to 15 min (72 atoms, 20 k-points, 5 steps) on 16 vCPUs (Intel Xeon), summing to 42 min.", "r²SCAN single point, 9 runs (spin-polarised): from 3.4 min (36 atoms, 75 k-points, cell with vacuum) to 22 min (72 atoms, 45 k-points, cell with vacuum) on 16 vCPUs (Intel Xeon), summing to 70 min.", "Together these used 31 vCPU-hours.", "These runs were for 6 cuts of its faces together."]}}